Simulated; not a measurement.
{"formula": "PbCd6O8", "space_group": "Fm-3m", "property": "spin–orbit splittings at the band edges", "method": {"name": "r²SCAN with spin–orbit coupling", "program": "dft", "known_error": "In our tests on 11 semiconductors with no atom heavier than tellurium, r²SCAN's split-off energies were typically 5% under the measured ones (in Carrier and Wei, arXiv:cond-mat/0403409), while its gaps are usually too narrow, and its spin splittings have had only one test against measurement (Sakano et al., arXiv:1205.3005)."}, "notes": ["The bands, and so the gap, were made self-consistent with spin–orbit coupling, with no atom moved.", "The crystal has an inversion, which with time reversal keeps every level twofold, so no band's spins are split.", "The remaining notes are on the crystal's structure and ground state.", "The gap of an oxide of Zn, Cd, In or tetravalent Sn in r²SCAN is often half the real one."], "structure": {"cell": {"a": 9.423}, "sites": [["Pb", "4a", 0, 0, 0], ["Cd", "24d", 0, 0.25, 0.25], ["O", "8c", 0.25, 0.25, 0.25], ["O", "24e", 0.2314, 0, 0]], "relaxed_in": "r²SCAN", "starting_structure": "a calculated one from the Alexandria database"}, "values": {"r²SCAN_gap_without_the_coupling_eV": 0.42, "r²SCAN_gap_with_the_coupling_eV": 0.4, "valence_top_at": "Γ", "conduction_bottom_at": "Γ", "valence_spin_splitting_meV": 0, "valence_spin_splitting_coefficient_α_eV_Å": 0, "conduction_spin_splitting_meV": 0, "conduction_spin_splitting_coefficient_α_eV_Å": 0}, "ground_state": {"method": "r²SCAN", "program": "dft", "energy_above_hull_meV_per_atom": 27, "magnetic_order": "none"}, "notes_on_the_results": {"notes": ["Without the coupling, the valence edge at Γ is a threefold level. With it, the second pair of levels there lies 10 meV lower than the first, and the third 18 meV lower. The closest fit to one threefold level has a split-off energy of 14 meV. That doesn't count as a value, since without the coupling another level lies only 18 meV beyond it, and may be among those pairs.", "Without the coupling, the conduction edge isn't a threefold level that lies clear of the other bands, so it gets no split-off energy."]}, "run_times": {"this_property": ["r²SCAN+SOC single point with band energies (15 atoms, 4×4×4 k-mesh, with a search for the band edges over many further k-points): 11 s on 16 vCPUs (Intel Xeon)."]}}